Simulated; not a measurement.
{"property": "migration barrier of a dopant or an impurity", "host": "ZnS", "host_structure": "zinc-blende", "guest": "He", "defect": "interstitial He", "charge": 0, "unpaired_electrons": 0, "choice_of_charge": "Only this charge was tried. It needn't be the stable one at a given Fermi level.", "definition": "The highest point of the lowest path that was found on which the guest can travel without end in at least one direction, counted from the defect's lowest form (a form is a relaxed local minimum), at a fixed charge and spin. As for diffusion in equilibrium, the path needn't pass through that form, though a guest that starts there has to get out of it first. The guest may take a host atom's site while that atom stays beside it (within 3.3 Å for the lowest form, unless the path has a lower one, and about 4.7 Å on the way, or 0.3 Å more in the larger cell). It leaves out the energy to form the defect, and any trapping at others.", "method": "Plane-wave PAW DFT in our DFT code, on the host's r²SCAN lattice, with the supercell fixed and all atoms free. Forms were relaxed from many starts and joined by climbing-image elastic bands, in r²SCAN at 420 eV, in 64 sites with 2×2×2 k-points. The search then went on from its low forms and hops in 216 sites with one mean-value k-point. In all it took 40 relaxations and 10 bands in r²SCAN. r²SCAN's barrier is from single points on the deciding structures, at 520 eV with 2×2×2 k-points. HSE06's adds to each of those the change from r²SCAN to HSE06 in the 64-site cell, where both relaxed the forms and the bands. HSE06 had no search of its own. The barrier has no spin polarisation. Single points at 420 eV, with the searches' k-points, then tested the lowest form and the highest saddle against r²SCAN's triplet and, if that lay under 2.5 eV above, against a start with opposite spins. Warnings about magnetism can come from those. There is no zero-point, thermal, spin–orbit or added dispersion term.", "known_errors": "Against measured barriers of interstitials, r²SCAN missed 13 in covalent semiconductors, mostly silicon, by 0.11 eV on average (at worst 0.75 too low); 5 of H, Li and He in TiO₂, SnO₂ and In₂O₃ by 0.42 eV on average (at worst 1.15 too low); and 10 loosely measured ones, most in nitrides, by 0.43 eV on average (at worst 1.15 too low). HSE06 did about as well. None was of a halogen or in HfO₂, ZrO₂ or Al₂O₃, and a measured barrier can include trapping or be along a harder direction. The search can miss a lower form or path. A second one, with other random starts and twice the effort, moved 3 of 97 barriers by over 0.1 eV. VASP, on the same structures, came within 0.02 eV of 18 r²SCAN barriers of closed-shell defects in hosts with a gap, on average, and 0.11 at worst.", "migration_barrier_eV": {"r2SCAN": 0.71, "HSE06": 0.68}, "r2SCAN_barrier_is_for_travel": "in all three dimensions", "directions": {"about": "These are r²SCAN's as relaxed, and those by extent count from form A. Directions and planes are in the conventional cell, and stand for their equivalents, which together may span more dimensions than one path does. All but the lowest had a lighter search, and so are upper bounds.", "r2SCAN_barriers_by_extent_of_travel_eV": {"in all three dimensions": 0.71}}, "path": {"about": "Structures and energies here are r²SCAN's as relaxed, before the final single points, and energies count from form A. A letter stands for all of a form's copies by symmetry, and a hop may be taken either way. Up to five of the lowest forms are listed, with those on the path. Other atoms than those named may lie well off their sites.", "forms": {"A": {"r2SCAN_energy_eV": 0.0, "is": "He between the sites. Nearest to the guest are 4 Zn at 2.39 Å and 6 S at 2.71 Å."}, "B": {"r2SCAN_energy_eV": 0.28, "is": "He between the sites. Nearest to the guest are 4 S at 2.40 to 2.41 Å and 6 Zn at 2.70 to 2.71 Å."}}, "hops": [{"hop": 1, "between": ["B", "A"], "largest_moves": "He by 2.3 Å", "r2SCAN_energies_along_it_eV": [0.28, 0.48, 0.71, 0.53, 0.17, 0.0], "is_the_highest": true}], "a_sequence_of_hops_that_repeats": [1, 1], "at_the_highest_saddle": "Nearest to the guest are 3 Zn at 2.33 Å and 3 S at 2.34 Å."}, "r2SCAN_as_relaxed_by_sites_in_the_supercell_eV": {"64": 0.72, "216": 0.71, "64, for the larger cell's form and saddle": 0.72}, "structures": {"about": "The cells are the host's r²SCAN ones. The atoms are those within 4.5 Å of the guest, in Å from it, as r²SCAN relaxed them. The saddle needn't lie beside the lowest form.", "space_group": "F-43m (216)", "conventional_cell_ang": [[5.389, 0.0, 0.0], [0.0, 5.389, 0.0], [0.0, 0.0, 5.389]], "supercell_ang": [[0.0, -16.167, 0.0], [-16.167, 0.0, 0.0], [0.0, 0.0, -16.167]], "lowest_form": ["He 0.00 0.00 0.00", "Zn 1.38 1.38 1.38", "Zn 1.38 -1.38 -1.38", "Zn -1.38 -1.38 1.38", "Zn -1.38 1.39 -1.38", "S -2.71 0.00 0.00", "S 0.00 2.71 0.00", "S 2.71 0.00 0.00", "S 0.00 0.00 -2.71", "S 0.00 0.00 2.71", "S 0.00 -2.71 0.00", "Zn 4.04 1.35 -1.35", "Zn -4.05 1.35 1.35", "Zn -4.05 -1.35 -1.35", "Zn 1.35 4.04 -1.35", "Zn 1.35 -1.35 4.05", "Zn 1.35 1.35 -4.05", "Zn 4.05 -1.35 1.35", "Zn -1.35 1.35 4.05", "Zn -1.35 4.05 1.35", "Zn 1.35 -4.05 1.35", "Zn -1.35 -1.35 -4.05", "Zn -1.35 -4.05 -1.35"], "highest_saddle": ["He 0.00 0.00 0.00", "Zn -0.64 0.64 -2.15", "Zn 2.15 0.64 0.64", "Zn -0.64 -2.15 0.64", "S -2.03 -0.82 -0.82", "S 0.82 2.03 -0.82", "S 0.82 -0.82 2.03", "S -1.90 1.90 1.91", "Zn -3.29 0.56 0.57", "Zn -0.56 3.29 0.57", "Zn -0.56 0.56 3.29", "S 0.74 -0.74 -3.44", "S 0.74 -3.44 -0.74", "S 3.44 -0.74 -0.74", "Zn 2.08 -2.09 -2.08", "S -1.97 1.97 -3.47", "S 3.47 1.97 1.97", "S -1.97 -3.47 1.97"]}, "warnings_in_any_run_including_those_set_aside": {"cutoff_below_recommended": "The cutoff of 420 eV is below the recommended 700 eV.", "neb_end_point": "The last end point is at least 0.283 eV higher than another geometry on the same side of the energy maximum, so the barrier from this end point is underestimated.", "lost_moment": "An atom or the cell lost its initial magnetic moment."}, "run_times": ["a first look at one charge, with several r²SCAN relaxations side by side, in our DFT code (65 atoms): 382 s on 16 vCPUs (AMD EPYC).", "a stretch of the search, which is many r²SCAN relaxations and elastic bands, in our DFT code, 2 runs (65 to 217 atoms): 1,474 to 1,715 s each on 16 vCPUs (AMD EPYC).", "r²SCAN single point, in our DFT code, 2 runs (65 atoms): 42 to 46 s each on 16 vCPUs (AMD EPYC).", "r²SCAN single point, at the higher cutoff and on the finer mesh, in our DFT code, 2 runs (217 atoms): 269 to 298 s each on 16 vCPUs (AMD EPYC).", "relaxations in r²SCAN and then in HSE06, in our DFT code (65 atoms): 355 s on 16 vCPUs (AMD EPYC).", "elastic bands in r²SCAN and then in HSE06, with their ends' relaxations, in our DFT code (65 atoms): 835 s on 16 vCPUs (AMD EPYC).", "HSE06 single point, in our DFT code (65 atoms): 438 s on 16 vCPUs (AMD EPYC).", "r²SCAN single points that test a closed shell against spin-polarised states, in our DFT code, 3 runs (65 to 217 atoms): 80 to 374 s each on 16 vCPUs (AMD EPYC)."]}